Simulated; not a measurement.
{"formula": "NbSeS", "space_group": "R3m", "property": "altermagnetism and spin splitting", "method": {"name": "r²SCAN+rVV10", "program": "dft", "known_error": "Its classing of a given order agreed with a second analysis for all 137 antiferromagnets in our tests, so it is as sure as the calculated order and structure."}, "notes": ["These values belong to the calculated collinear order, which may well not be the real one, and another order would have others.", "The remaining notes are on the crystal's structure and ground state.", "r²SCAN+rVV10 can choose the wrong magnetic order, or give one to a crystal that really has none."], "caution": "The crystal's structure or ground state is in some doubt; see the notes after the results.", "structure": {"cell": {"a": 3.403, "c": 18.952}, "sites": [["Nb", "3a", 0, 0, 0], ["Se", "3a", 0, 0, 0.2428], ["S", "3a", 0, 0, 0.413]], "relaxed_in": "r²SCAN+rVV10", "starting_structure": "a calculated one from the Open Quantum Materials Database"}, "values": {"is_altermagnet": false, "largest_spin_moment_within_a_sphere_μB": 0.45}, "ground_state": {"method": "r²SCAN+rVV10", "program": "dft", "energy_above_hull_meV_per_atom": 13, "magnetic_order": "antiferromagnetic"}, "notes_on_the_results": {"notes": ["In the calculated order, spins are parallel out to 3.40 Å, and opposed in all of the Nb–Nb pairs at 5.89 Å and in none at 6.62 Å. The real crystal's pattern can be another.", "It isn't an altermagnet, since a translation takes one spin's atoms to the other's, which makes the two spins' bands the same at every k-point. None of the orders that were searched is one.", "The remaining notes are on the crystal's structure and ground state.", "In its magnetic order, a distortion shifts atoms by up to 0.01 Å, which is averaged out in the structure that is given.", "Calculated moments can open a gap as narrow as this crystal's in one that is really a metal, as r²SCAN's do in TaSe₂, though a real gap may also be wider."]}}